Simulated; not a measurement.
{"formula": "SrRuSbO6", "space_group": "P312", "property": "magnetocrystalline anisotropy and orbital moments", "method": {"name": "r²SCAN with spin–orbit coupling, in the projected form, by second variation", "program": "dft", "known_error": "On insulators with first-row d³ or high-spin d⁵ ions in our tests, it missed the measured anisotropy by up to 0.35 meV per magnetic atom. On eight of those in the DFT code, second variation missed by up to 0.13 meV, which was half of that crystal's measured value, and gave the wrong sign for one with a tiny anisotropy. r²SCAN has no unique form for spins that can tilt. On 60 random magnets with small cells, in the DFT code but with older PAW data and coarser k-meshes, the spin–orbit part in its multicollinear form, which we trust less, differed from the projected form's by a median of 21%, and had the other sign for 6. In the projected form, second variation came within 10% of self-consistent runs for 56 of the 58 of those that had both."}, "notes": ["These values belong to the calculated collinear order, which may well not be the real one, and another order would have others.", "With 4d and 5d ions we have set three insulators against measurements, whose sizes are uncertain by a factor of two or three. For SrRu₂O₆ and NaOsO₃ r²SCAN gave the measured easy axis, but a smaller size, by up to about five times, or fifteen with canting left out. For (NH₄)₂ReF₆, with rubidium standing in for its ammonium, it gave about twice the size that a powder's susceptibility suggests, and the other sign.", "The anisotropy is for 0 K, and includes the dipolar energy. We haven't tested the orbital moments against measurements.", "The remaining notes are on the crystal's structure and ground state.", "The magnetic orders were compared without spin–orbit coupling, which is strong on Ru, and can change which is lowest.", "r²SCAN can choose the wrong magnetic order, or give one to a crystal that really has none."], "caution": "The crystal's structure or ground state is in some doubt; see the notes after the results.", "structure": {"cell": {"a": 5.244, "c": 5.373}, "sites": [["Sr", "1a", 0, 0, 0], ["Ru", "1d", "1/3", "2/3", 0.5], ["Sb", "1f", "2/3", "1/3", 0.5], ["O", "6l", 0.0053, 0.3781, 0.7024]], "relaxed_in": "r²SCAN", "starting_structure": "a calculated one from the Alexandria database"}, "values": {"anisotropy_constant_MJ_per_m3": 1.07, "anisotropy_energy_meV_per_magnetic_atom": 0.85, "easy_axis": "[−0.03 0 1]", "hard_axis": "[120]", "direction_is_clear_of_the_known_error": true, "orbital_moments_μB": {"spins along [−0.03 0 1]": {"Ru": -0.017, "O": 0.004}, "spins along [1 0 0.03]": {"Ru": -0.011, "O": 0.003}}}, "ground_state": {"method": "r²SCAN", "program": "dft", "energy_above_hull_meV_per_atom": 22, "magnetic_order": "antiferromagnetic"}, "notes_on_the_results": {"notes": ["In the calculated order, spins are opposed in 2/3 of the Ru–Ru pairs at 5.24 Å and in all at 5.37 Å. The real crystal's pattern can be another.", "Spin–orbit coupling is added to the collinear state by second variation. In r²SCAN the spin moments within atomic spheres are Ru ±1.57, O ±0.11 μB. Without spin–orbit coupling, and on a rough k-mesh, the gap is about 1.3 eV.", "The easiest direction is [−0.03 0 1]. Spins along [1 0 0.03] cost 0.85 meV per magnetic atom more, and along [120], the hardest, 0.88. The barrier between the first two is K = 1.07 MJ/m³. The order has less symmetry than the crystal, and this is for the domain whose spins are reversed by the shortest step along [110] and kept by that along a.", "In meV per magnetic atom, the energy along [1 0 0.03] less that along [−0.03 0 1] is made of +0.86 from spin–orbit coupling in second variation and −0.01 from the dipolar fields between the atoms (without a sample's shape). Half the change in each element's spin–orbit energy is Sr −0.02, Ru +0.75, Sb +0.10, O +0.06. That splits what two elements cause together equally between them, and would add up to the first part if second order were exact.", "Orbital moments are means over a site's atoms, projected on orthogonalised (Löwdin) atomic orbitals, in second variation, and positive where parallel to the atom's spin.", "The dipolar part is summed over the spin density of the run without spin–orbit coupling. It leaves out each atom's field on itself, taking an atom to be all the points that lie nearest to it.", "In its projected form, r²SCAN sees the spin density only along the direction that is being tested, so a tilt of the spins away from that direction has no exchange field.", "The finest k-mesh has 288 points, with a smearing of 0.05 eV. The directions are compared by their free energies at that smearing. The PAW data and the cutoff, of 594 eV, are the defaults of the DFT code.", "The remaining notes are on the crystal's structure and ground state.", "A non-collinear magnetic order, of which none was calculated, is likely to be lower.", "Without a U, the gap in r²SCAN of a compound with moments on an open d shell can be several times too narrow."]}, "run_times": {"this_property": ["r²SCAN single point (18 atoms, 36 k-points, spin-polarised): 56 s on 4 vCPUs (Intel Xeon).", "NumPy and SciPy, dipolar sum over the spin density: 24 s on 4 vCPUs (Intel Xeon).", "r²SCAN single point with force-theorem magnetic anisotropy, continued from the converged state (18 atoms, 36 k-points, 288-point k-mesh for the non-self-consistent bands, spin-polarised): 11 min on 4 vCPUs (Intel Xeon).", "Together these used 49 vCPU-minutes."]}}